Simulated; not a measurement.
{"property": "core-level binding energies and their shifts (XPS)", "surface": "hydroxylated monoclinic ZrO₂(-111), with 4.5 bridging OH per nm²", "species": "BuSH (butanethiol), after a reaction on the surface. It is split into C4H9S (bonded to the surface's Zr) and H (bonded to the surface's O). Within the adsorbate 1 S–H bond opened. Within the slab 1 Zr–O bond opened.", "structure_from": "r²SCAN+rVV10 in our DFT code relaxed it, after a search with a learned potential. That search was for the whole adsorbate and met this product on the way, so other products may lie lower, and the barrier to it wasn't calculated. In that functional it lies at -1.28 eV from the clean slab and the free adsorbate.", "series": ["Core levels of the products of the adsorption of H2S and the thiols, RSH, on hydroxylated monoclinic ZrO₂(-111), with 4.5 bridging OH per nm², changing the group R", "Core levels of the products of the adsorption of butyl compounds, BuX, on hydroxylated monoclinic ZrO₂(-111), with 4.5 bridging OH per nm², changing the head group X", "Core levels of the products of the adsorption of BuSH on hydroxylated crystalline oxides, changing the oxide"], "slab": "The slab was cut from the bulk crystal, with 3 trilayers, of which the lowest is held. Water was split on it, at places that were sought with the learned potential PET-MAD and ranked in r²SCAN+rVV10. Its back has the same ending, which is held too. Here its cell has 22 H, 78 O, 36 Zr, 4 C and S in all, on 1.33 nm², which makes 0.75 of the added species per nm². Every OH bridges two Zr, whereas half of those on the like face of HfO₂ are terminal, so the two differ in their sites as well as their cation.", "definition": "A binding energy is the energy that takes one electron out of that atom's core shell, with the other electrons relaxed and the nuclei held, as in the main line of an X-ray photoelectron spectrum (XPS). It counts from the clean face's vacuum level, with the substrate's own lines held where they are on the clean face, as spectra are aligned in practice. A measured spectrum counts from the sample's Fermi level, and so lies several eV lower, so it's the distances between the lines here, the substrate's included, that compare with one. A shift is this line less the other, so that a positive one is a higher binding energy. Its initial-state part is the change in the depth of the shell's Kohn–Sham level without a hole, and its final-state part is the rest, which is negative where the hole is better screened. Satellites, multiplets and vibrations are left out.", "method": "Plane-wave PAW DFT in VASP 6.6.1, in r²SCAN, HSE06 and PBEsol, all on that one structure, with a cutoff of 450 eV, real-space projectors, Gaussian smearing of 0.05 eV, the Γ point, and the Coulomb kernel cut off across the vacuum. The PAW files are H, O, Zr_sv, C and S_GW. Each energy is the difference of two self-consistent total energies, with and without the hole (ΔSCF). The hole is spherical and has no spin, and the rest of the core is frozen. The runs have no spin. The electron leaves the slab. Our own classical correction turns the thin slab, with a hole in every cell, into a thick solid with one hole. It treats the hole as a charge in a layered dielectric (after Komsa and Pasquarello, Phys. Rev. Lett. 110, 095505, 2013), whose permittivity is the slab's own answer to a field in r²SCAN. With a hole the bands' fillings are held, with few or no empty bands, so VASP's warnings of too few bands and of their order are expected. The energy is minimised until a step gains under 3 meV, or for at most 16 steps (twice, if those still gain over 30), in PBEsol from the ground state's orbitals, and then in each other functional from the last one's. That aims at the state which grows out of the ground state, though where the hole pulls an empty level down, electrons can drift into it. Charges are Bader's, from critic2, and count the hole's own. They're only a rough guide to a shift, since a hole makes its atom's basin swell, and the border between two atoms of one element moves easily. So a species' gain of Bader electrons overstates what the hole draws from the slab, most of all where its atom is bonded to the surface. A bond here is a distance within about 0.4 Å of the sum of two covalent radii.", "scale": "The calculation gives only differences, so each functional is made to match one measured line of each element, which no shift depends on: S 2p3/2 at 170.2 eV in H2S gas (as given by Jolly, 1980); C 1s at 290.84 eV in CH4 gas (as given by Wang and Chong, 2025); Zr 3d5/2 at 178.8 eV from the Fermi level in zirconium (as given by the X-Ray Data Booklet), with HSE06 made to match r²SCAN on ZrCl4 gas instead; O 1s at 539.9 eV in H2O gas (as given by Ozaki et al., 2016). ", "known_errors": "Our lab check was on OH, water and small molecules on oxides, half of them on TiO₂. r²SCAN missed 14 measured shifts between two lines of one element in one sample by 0.30 eV on average, or 11% of their mean size (HSE06 by 0.31 eV and PBEsol by 0.29 eV), and by 1.1 at most, and had the right sign in 14 of the 14 of 0.2 eV or more. It missed 4 distances between lines of unlike elements by 0.34 eV on average, or 0.16% (HSE06 by 0.26 eV and PBEsol by 0.53 eV), and by 0.5 at most. That met our own marks. It had no case like this one, with such a species on this sort of substrate, so these values' errors may be larger. A transition metal's own line in a compound is less sure: r²SCAN missed 6 measured shifts of Ti, Cr, Fe and Co between gases by 0.45 eV on average, or 18% (HSE06 by 0.30 eV). The scale of Zr is set in a metallic crystal, and carries over to other materials less well. On such scales r²SCAN's binding energies of gases were off from measurements by -0.1 to +0.1 eV for Sn, -1.2 to -0.3 eV for Ti, -1.1 to -0.3 eV for Cr, +0.3 to +0.4 eV for Fe and +0.2 to +0.9 eV for Co (at most 0.3%), and no other element was tested. A distance between such a line and another element's has that error too, and shifts between like compounds should be surer. On the molecules by which we chose the PAW files, r²SCAN's shifts differed on average from those of all-electron PySCF, whose whole core relaxes, by 0.29 eV for S (6%; 6 molecules; 0.05 eV in the final-state part alone), 0.05 eV for C (1%; 10 molecules; 0.03 eV in the final-state part alone), 0.05 eV for Zr (2%; 4 molecules; 0.05 eV in the final-state part alone) and 0.03 eV for O (2%; 8 molecules; 0.05 eV in the final-state part alone). In tests on a few insulators and semiconductors, a line moved by 0.03 eV on average and 0.16 at most with the holes twice as far apart, at the same coverage (21 holes, in PBEsol); by 0.03 eV on average and 0.10 at most with a thicker slab (9 holes, in PBEsol); by 0.01 eV on average and 0.08 at most with a finer k-mesh (15 holes, in PBEsol); by 0.03 eV on average and 0.13 at most with a cutoff of 600 eV and exact projectors (9 holes, in r²SCAN). Between our thin slabs of one compound, the distance of the substrate's own lines from each other varies by up to about 0.4 eV (0.7 in SrTiO₃). No shift of a surface species from a free molecule was checked against measurements, and such a one also has the error of the face's vacuum level. The lines are for this coverage, and include the field of the species in the other cells. In three PBEsol tests outside metals, a quarter of the coverage moved a line by 0.14 to 0.37 eV, or 14 to 27% of the species' change to the vacuum level. A line also depends on its structure: bonds 0.02 Å shorter moved one molecule's Hf 4f by 0.22 eV.", "substrate": {"about": "Its own lines are of a hole on one atom near the clean slab's middle, which is only 5 Å under its outermost atoms, moved by their initial-state shifts to the mean of that element's atoms there.", "binding_energy_eV": {"Zr 3d5/2": {"r²SCAN": 186.1, "HSE06": 186.12, "PBEsol": 185.78}, "O 1s": {"r²SCAN": 534.66, "HSE06": 534.63, "PBEsol": 534.83}}, "standard_deviation_of_those_atoms'_levels_in_r²SCAN_eV": {"Zr": 0.05, "O": 0.22}, "electronic_permittivity_in_the_slab's_middle_in_r²SCAN": 4.9, "change_of_the_vacuum_level_from_the_clean_face's_in_r²SCAN_eV": 0.1}, "lines": [{"line": "S 2p3/2", "atom": "S1", "which_is": "S in C4H9S, bonded to C, and to Zr of the surface", "atoms_like_it_with_itself": 1, "bond_lengths_ang": {"C": [1.83], "surface Zr": [2.67]}, "hydrogen_bonds": ["accepted from O, 1.97 Å from the H"], "height_over_the_clean_face's_outermost_heavy_atom_ang": 1.4, "binding_energy_eV": {"r²SCAN": 165.83, "HSE06": 165.84, "PBEsol": 165.99}, "shifts": [{"from": "free BuSH's S bonded to H and C", "eV": {"r²SCAN": -3.21, "HSE06": -3.22, "PBEsol": -3.09}, "initial-state_part_in_r²SCAN_eV": -1.2, "final-state_part_in_r²SCAN_eV": -2.01}], "in_r²SCAN": {"bader_charge_without_and_with_the_hole_e": [-0.6, -0.33], "species'_gain_of_bader_electrons_with_the_hole": 0.3, "correction_for_the_hole's_images_already_included_eV": 2.62}}, {"line": "C 1s", "atom": "C2", "which_is": "C in C4H9S, bonded to 2 H, C and S", "atoms_like_it_with_itself": 1, "bond_lengths_ang": {"H": [1.09, 1.09], "C": [1.52], "S": [1.83]}, "height_over_the_clean_face's_outermost_heavy_atom_ang": 2.0, "binding_energy_eV": {"r²SCAN": 289.35, "HSE06": 289.37, "PBEsol": 289.39}, "shifts": [{"from": "free BuSH's C bonded to 2 H, C and S", "eV": {"r²SCAN": -1.93, "HSE06": -1.94, "PBEsol": -1.94}, "initial-state_part_in_r²SCAN_eV": -0.56, "final-state_part_in_r²SCAN_eV": -1.37}], "in_r²SCAN": {"bader_charge_without_and_with_the_hole_e": [-0.04, -1.06], "species'_gain_of_bader_electrons_with_the_hole": 0.19, "correction_for_the_hole's_images_already_included_eV": 2.72}}, {"line": "C 1s", "atom": "C3", "which_is": "C in C4H9S, bonded to 2 H and 2 C", "atoms_like_it_with_itself": 2, "bond_lengths_ang": {"H": [1.1, 1.1], "C": [1.52, 1.52]}, "height_over_the_clean_face's_outermost_heavy_atom_ang": 2.0, "binding_energy_eV": {"r²SCAN": 289.15, "HSE06": 289.17, "PBEsol": 289.18}, "shifts": [{"from": "free BuSH's C bonded to 2 H and 2 C (the mean of 2 such atoms, at 290.67 eV in r²SCAN)", "eV": {"r²SCAN": -1.52, "HSE06": -1.52, "PBEsol": -1.55}, "initial-state_part_in_r²SCAN_eV": -0.26, "final-state_part_in_r²SCAN_eV": -1.26}], "in_r²SCAN": {"bader_charge_without_and_with_the_hole_e": [0.04, -1.04], "species'_gain_of_bader_electrons_with_the_hole": 0.14, "correction_for_the_hole's_images_already_included_eV": 2.75}}, {"line": "C 1s", "atom": "C4", "which_is": "C in C4H9S, bonded to 3 H and C", "atoms_like_it_with_itself": 1, "bond_lengths_ang": {"H": [1.09, 1.09, 1.09], "C": [1.52]}, "height_over_the_clean_face's_outermost_heavy_atom_ang": 2.3, "binding_energy_eV": {"r²SCAN": 289.16, "HSE06": 289.17, "PBEsol": 289.15}, "shifts": [{"from": "free BuSH's C bonded to 3 H and C", "eV": {"r²SCAN": -1.49, "HSE06": -1.48, "PBEsol": -1.52}, "initial-state_part_in_r²SCAN_eV": -0.39, "final-state_part_in_r²SCAN_eV": -1.1}], "in_r²SCAN": {"bader_charge_without_and_with_the_hole_e": [0.0, -1.1], "species'_gain_of_bader_electrons_with_the_hole": 0.09, "correction_for_the_hole's_images_already_included_eV": 2.83}}, {"line": "Zr 3d5/2", "atom": "Zr5", "which_is": "surface Zr bonded to 6 O, and to S of the species", "atoms_like_it_with_itself": 1, "bond_lengths_ang": {"O": [2.09, 2.14, 2.17, 2.21, 2.22, 2.27], "species S": [2.67]}, "height_over_the_clean_face's_outermost_heavy_atom_ang": -1.2, "binding_energy_eV": {"r²SCAN": 186.03, "HSE06": 186.05, "PBEsol": 185.72}, "shifts": [{"from": "the substrate's own line", "eV": {"r²SCAN": -0.07, "HSE06": -0.07, "PBEsol": -0.07}, "initial-state_part_in_r²SCAN_eV": 0.01, "final-state_part_in_r²SCAN_eV": -0.08}], "in_r²SCAN": {"bader_charge_without_and_with_the_hole_e": [2.62, 2.6], "correction_for_the_hole's_images_already_included_eV": 2.38}}, {"line": "O 1s", "atom": "O6", "which_is": "surface O bonded to 2 H and Zr", "atoms_like_it_with_itself": 1, "bond_lengths_ang": {"H": [0.96, 1.03], "Zr": [2.27]}, "hydrogen_bonds": ["donated to S, 1.97 Å from the H"], "height_over_the_clean_face's_outermost_heavy_atom_ang": 0.5, "binding_energy_eV": {"r²SCAN": 537.91, "HSE06": 537.91, "PBEsol": 537.84}, "shifts": [{"from": "the substrate's own line", "eV": {"r²SCAN": 3.25, "HSE06": 3.28, "PBEsol": 3.01}, "initial-state_part_in_r²SCAN_eV": 1.66, "final-state_part_in_r²SCAN_eV": 1.59}], "in_r²SCAN": {"bader_charge_without_and_with_the_hole_e": [-1.3, -0.83], "correction_for_the_hole's_images_already_included_eV": 2.52}}], "agreement_of_the_functionals": {"shifts_whose_sign_they_agree_on": 5, "shifts_whose_sign_they_disagree_on": 0, "other_shifts_within_0.1_eV_of_zero_in_one_or_more": 1, "their_mean_span": "0.08 eV, or 4% of the shifts' mean size"}, "clean_face's_top_atoms'_binding_energies_in_r²SCAN_eV": ["O bonded to H and 2 Zr, 0.0 Å deep: 535.68", "O bonded to H and 2 Zr, 0.3 Å deep: 536.22", "Zr bonded to 7 O, 1.2 Å deep: 186.55", "O bonded to 3 Zr, 1.2 Å deep: 534.07", "Zr bonded to 6 O, 1.7 Å deep: 185.88", "O bonded to 4 Zr, 2.6 Å deep: 534.58", "Zr bonded to 7 O, 2.0 Å deep: 186.24", "O bonded to 3 Zr, 1.8 Å deep: 534.34", "O bonded to 3 Zr, 2.8 Å deep: 534.17"], "structure": {"about": "In Å, with z along the outward normal. The atoms with lines are numbered, and the rest of the species and the slab's nearest atoms follow.", "cell_ang": [[11.97, 0.0, 0.0], [-4.981, 11.115, 0.0], [0.0, 0.0, 24.0]], "atoms": ["S1 0.00 0.00 0.00", "C2 -0.65 1.61 0.58", "C3 0.39 2.71 0.62", "C4 0.84 5.19 0.93", "Zr5 0.51 0.16 -2.61", "O6 -2.52 -1.36 -0.87", "C -0.22 4.09 0.81", "H 1.47 5.02 1.81", "H 1.48 5.21 0.05", "H 0.37 6.17 1.01", "H -0.87 4.32 -0.05", "H -0.86 4.09 1.69", "H 0.99 2.68 -0.30", "H 1.11 2.50 1.42", "H -1.48 1.90 -0.07", "H -1.06 1.44 1.58", "H -3.26 -0.90 -0.46", "H -1.66 -0.96 -0.48", "O 1.55 -0.66 -4.23", "O 1.93 1.76 -2.64", "O -0.60 2.01 -2.34", "O 2.24 -0.91 -1.76", "O -1.28 0.18 -3.93", "Zr -2.50 -1.43 -3.14", "O -0.50 -1.87 -2.50", "H -3.03 3.51 -1.13", "O -4.16 -4.54 -1.67", "H 2.45 -0.67 -0.85", "O -3.53 2.87 -1.65", "O -4.47 -2.01 -2.74", "H -3.64 -3.92 -1.16", "Zr 0.68 3.53 -3.04", "O 4.04 -4.00 -1.41", "O 0.27 5.48 -2.62", "O -3.63 0.41 -2.98", "H 3.59 -3.25 -1.01", "H 4.31 4.16 -0.99", "Zr -2.41 2.03 -3.37", "Zr 3.30 -1.68 -3.42", "O 2.68 4.14 -3.12"]}, "run_times": ["the ground state of a slab in VASP, in PBEsol and then r²SCAN and then HSE06, with its answer to a field (141 atoms): 3,795 s on 16 vCPUs (Intel Xeon).", "a core hole of a slab in VASP, in PBEsol and then r²SCAN and then HSE06, 6 runs (141 atoms): 1,768 to 3,473 s each on 16 vCPUs (AMD EPYC, Intel Xeon)."]}